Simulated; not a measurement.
{"formula": "Zn4Te3Se", "space_group": "P-43m", "property": "pair of antisites", "of": {"defect": "Te and Zn on each other's sites", "charge": 0}, "method": {"name": "r²SCAN+rVV10 supercell, relaxed in a fixed cell", "program": "dft", "known_error": "It wasn't checked against measurement; in seven tests a larger cell changed it by up to 0.34 eV, and may change it by more where the two atoms aren't neighbours or leave their sites."}, "notes": ["Two nearby atoms of unlike elements, from among Te and Zn, were exchanged in a supercell of 64 atoms that repeats every 11.9 Å, and all atoms were relaxed in the fixed cell.", "Only the neutral defect was calculated, though in a crystal with a gap a charged one may cost less.", "The values leave out spin–orbit coupling.", "The remaining notes are on the crystal's structure and ground state.", "The gap in r²SCAN+rVV10 is typically 20 to 30% too narrow, by our tests.", "With spin–orbit coupling a gap in r²SCAN+rVV10 is usually too narrow, so it needn't be nearer the real one than the gap without."], "structure": {"cell": {"a": 5.974}, "sites": [["Zn", "4e", 0.2406, 0.2406, 0.2406], ["Te", "3c", 0, 0.5, 0.5], ["Se", "1a", 0, 0, 0]], "relaxed_in": "r²SCAN+rVV10", "starting_structure": "an ordered model of a disordered alloy, made by putting other elements into a structure from the Materials Project or the Crystallography Open Database and relaxing it with the learned potential PET-OMat"}, "values": {"energy_to_exchange_two_nearby_atoms_eV": 5.27}, "ground_state": {"method": "r²SCAN+rVV10", "program": "dft", "energy_above_hull_meV_per_atom": 18, "magnetic_order": "none"}, "notes_on_the_results": {"notes": ["The pair is Te–Zn (2.62 Å), whose exchange takes 5.27 eV.", "The mean distance to the atoms that were nearest to each site goes from 2.62 to 2.54 Å with Zn on Te's site (1 Te and 3 Zn) and from 2.59 to 2.87 Å with Te on Zn's site (1 Zn, 2 Te and 1 Se, which end at 2.61 to 3.10 Å). Besides, 1 Te and 1 Se move by 0.6 to 0.8 Å.", "The crystal's gap in r²SCAN+rVV10 is 1.58 eV, and the swap leaves 2.0 electrons in it, about 0.5 eV above the valence band, and 2.0 empty states in it, about 1.2 eV above the valence band. Further empty levels lie down to about 0.2 eV under the conduction band.", "A learned potential (PET-OMat) gave DFT its first guess, and found no other low minimum by pushing the atoms around this pair, leaving aside any in which it goes back."]}, "run_times": {"this_property": ["The learned potential PET-OMat, relaxations of a supercell with an antisite pair (64 atoms, 1 defect position): 46 s on 16 vCPUs (Intel Xeon).", "r²SCAN+rVV10 relaxation in a fixed cell, 3 runs (64 atoms, 4 k-points): from 33 s (5 steps) to 1.7 min (spin-polarised, 6 steps) on 16 vCPUs (AMD EPYC), summing to 3.3 min.", "r²SCAN+rVV10 single point, 3 runs (64 atoms, spin-polarised): from 67 s (4 k-points) to 4.7 min (3×3×3 k-mesh) on 16 vCPUs (AMD EPYC), summing to 7.0 min.", "r²SCAN+rVV10 single point (8 atoms, 6×6×6 k-mesh): 10 s on 4 vCPUs (AMD EPYC).", "Together these used 3.0 vCPU-hours.", "Its runs, timed or not, include those on the perfect crystal."]}}